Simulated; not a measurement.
{"material": "amorphous SiO₂/largely crystalline HfO₂ with an oxide layer of 50% Lu and 50% Mo", "family": "dipole layers between amorphous silica and largely crystalline hafnia", "design": {"dopant": "Lu", "codopant": "Mo", "share": 50}, "added_cations_1e14_per_cm2": {"Lu": 3.63, "Mo": 3.63}, "method": "Learned potentials made this structure. NEP89 quenched the two films, and PET-MAD relaxed them, and then, with every mass set to 25 u, melted the middle of the stack at 5000 K, held it at 3200 K for 4.5 ps, cooled it to 1400 K in 9 ps and then to 100 K, and relaxed it. r²SCAN at 500 eV (PAW, Γ point, dipole correction) then relaxed it for up to 12 steps, towards 0.12 eV/Å. Atoms tagged 0 stayed where the potentials put them, and those tagged 2 moved as one body. The undoped stacks' and crystalline oxides' values were calculated beforehand in the DFT code, with the same PAW files. A threshold shift is the vacuum step of a blank, which is the same stack with a layer of HfO₂, less this stack's.", "check_against_measurements": "This method missed its check: for six elements, differences between mean shifts were 0.32 V off, where 0.25 was allowed and predicting no change gives 0.44. That supports a large change's direction, and not its size. The other quantities are unchecked. No measured shift was compared for Lu. No measured shift was compared for Mo.", "limits": "There is no silicon channel, gate metal or fixed charge, and the layer was put at the interface by hand. The potentials have no explicit long-range electrostatics. PET-MAD's energies favour large dipoles more than r²SCAN's do, so it probably exaggerates differences between layers. The slab's free faces can set its gap. The melt's height is fixed by an assumed volume for each oxide, which the added thickness mostly repeats.", "note": "This is one small glass. Its step scatters from glass to glass by 0.6 to 1.2 V, depending on the layer, so only the mean of many is a prediction. A state's shares are as the DFT code divides it among the atoms, and another division would give other shares.", "zero_of_the_shifts": "The blank only adds HfO₂ to HfO₂, which should shift nothing, yet its vacuum step lies 0.26 ± 0.05 V from that of the stack with no layer, for an unknown cause. So the zero of these shifts is unsure by about that much, and those from the blank were mostly more negative than the measured ones. This layer's mean shift is negative from the blank and positive from the stack with no layer, so the calculation doesn't show which way it moves a threshold.", "threshold_shift_of_all_cells_V": {"mean": -0.122, "standard_error": 0.081, "cells": 127, "mean_from_the_stack_with_no_layer": 0.147}, "r2SCAN": {"vacuum_step_hafnia_less_silica_eV": -1.067, "slab_gap_eV": 2.148, "highest_filled_state_shares": {"O": 0.95, "Si": 0.0, "Hf": 0.04, "Lu": 0.0, "Mo": 0.0}, "lowest_empty_state_shares": {"O": 0.38, "Si": 0.01, "Hf": 0.01, "Lu": 0.02, "Mo": 0.59}, "threshold_shift_V": -0.299, "largest_force_left_eV_per_angstrom": 0.106, "dopants": {"Lu": {"effective_coordination_number": 5.33, "oxygen_bond_angstrom": 2.241, "share_of_its_oxygens_on_Si": 0.12, "share_of_its_oxygens_on_Hf": 0.53}, "Mo": {"effective_coordination_number": 4.07, "oxygen_bond_angstrom": 1.8, "share_of_its_oxygens_on_Si": 0.28, "share_of_its_oxygens_on_Hf": 0.33}}, "Si_O_Si_bridges": 44, "oxygens_on_one_Si": 8, "O_O_bonds": 0}, "structure_from_the_learned_potentials": {"cell_angstrom": [10.5, 10.5, 30.0], "elements": "O O O O O Si Si O Si Si Si Si O O O O O O Si O O O Si O Si Si O Si Si O O O O O O Si O O O O Si O O O O Si Si Si O O O Si Si Si O O O O O O O Si O O O Si O O Si Si O O Hf O O O Hf Hf O O O O Hf O O Hf O O Hf O Hf O O O Hf O O O O O Hf Hf O O O O O O O Hf O O O O O O O Hf Hf Hf Hf O O O O O Hf O O Hf Hf O O Hf Hf O O Hf Hf O Hf Hf O O O O O O O O Lu O Mo Mo Lu O O O O Lu O O Mo O O Mo Lu O O O", "tags": "00011101110100101100001110110011101000110001010010101100001001111000111112211211212111211122221112222112222221121112112221112222221211211211122111111111111111111111111111", "positions_angstrom": [[0.65, 7.372, 8.683], [7.923, 1.244, 8.912], [8.606, 9.774, 5.899], [3.134, 3.914, 12.72], [3.195, 10.021, 10.252], [8.149, 6.472, 9.931], [7.054, 9.508, 6.342], [7.023, 6.048, 11.042], [8.074, 2.828, 9.286], [6.118, 4.632, 11.016], [3.577, 5.791, 7.274], [3.621, 8.789, 11.206], [9.646, 9.429, 8.206], [1.666, 3.479, 5.347], [8.739, 7.936, 10.096], [0.365, 2.667, 7.445], [8.898, 4.504, 12.698], [3.959, 7.501, 10.279], [6.63, 6.561, 7.077], [2.725, 1.775, 6.968], [2.504, 6.864, 6.675], [7.392, 6.573, 8.522], [3.259, 2.328, 12.443], [2.676, 2.089, 10.928], [6.778, 0.247, 14.275], [6.426, 0.661, 8.649], [5.781, 0.568, 10.124], [9.67, 4.208, 11.279], [10.016, 9.482, 6.638], [9.395, 3.806, 5.574], [9.261, 2.91, 10.38], [9.358, 5.424, 10.209], [4.939, 9.374, 11.948], [0.58, 0.2, 6.455], [5.416, 10.095, 14.841], [1.262, 1.297, 7.458], [8.175, 3.65, 7.887], [7.003, 2.709, 5.648], [6.782, 3.499, 10.077], [4.662, 4.954, 10.476], [0.353, 3.848, 6.298], [1.536, 0.612, 8.887], [5.041, 6.431, 7.366], [4.711, 1.611, 12.336], [3.737, 4.37, 6.528], [0.956, 9.287, 12.149], [5.783, 1.675, 5.957], [3.136, 2.977, 5.963], [6.875, 0.348, 12.665], [4.432, 2.27, 5.23], [1.14, 0.361, 11.722], [7.929, 3.869, 6.301], [3.431, 5.963, 10.163], [2.072, 0.675, 10.414], [6.676, 9.743, 7.914], [6.801, 7.912, 6.172], [5.627, 1.62, 7.592], [6.175, 0.134, 5.515], [2.43, 8.592, 12.288], [0.434, 5.36, 6.915], [0.163, 8.031, 6.222], [10.125, 8.422, 9.398], [0.428, 8.804, 10.703], [6.211, 4.389, 12.618], [9.073, 3.11, 15.991], [0.928, 6.899, 7.128], [2.892, 5.455, 8.705], [7.207, 5.324, 6.19], [5.55, 0.36, 11.709], [1.836, 4.883, 12.432], [0.694, 3.958, 11.706], [2.282, 5.896, 11.264], [9.339, 8.55, 14.973], [1.523, 0.125, 22.757], [10.268, 8.23, 24.767], [6.788, 6.535, 21.125], [6.749, 7.948, 19.627], [3.271, 1.541, 23.241], [8.454, 7.43, 16.438], [10.244, 5.413, 17.02], [6.772, 0.171, 24.712], [6.846, 1.303, 20.981], [10.269, 6.79, 23.244], [3.332, 6.539, 21.077], [3.256, 1.285, 21.118], [8.348, 5.158, 20.528], [5.019, 7.904, 22.954], [3.164, 8.545, 17.347], [1.404, 10.255, 20.654], [6.528, 3.904, 17.12], [5.02, 9.378, 24.342], [8.531, 5.376, 22.758], [3.27, 0.172, 24.713], [8.517, 7.902, 22.956], [3.242, 2.478, 19.451], [5.567, 7.866, 16.462], [2.608, 1.721, 13.847], [6.766, 8.23, 24.77], [5.02, 2.656, 22.95], [6.771, 5.42, 24.713], [5.02, 4.127, 24.341], [1.676, 5.229, 20.522], [8.61, 3.566, 19.205], [10.273, 5.421, 24.717], [3.27, 5.422, 24.715], [3.271, 8.232, 24.768], [8.531, 0.124, 22.758], [1.522, 5.374, 22.758], [10.272, 0.17, 24.715], [1.605, 9.962, 17.371], [10.225, 1.078, 20.94], [8.52, 2.653, 22.955], [6.793, 9.274, 21.099], [1.888, 6.384, 18.952], [7.967, 6.301, 18.844], [1.519, 7.903, 22.957], [10.32, 9.023, 21.2], [3.33, 7.789, 19.303], [3.268, 6.792, 23.242], [6.768, 6.791, 23.244], [1.52, 9.377, 24.343], [7.339, 5.046, 15.071], [6.685, 4.008, 20.913], [1.979, 0.813, 18.908], [5.025, 0.128, 22.757], [10.272, 2.98, 24.765], [8.52, 9.376, 24.343], [6.768, 2.982, 24.766], [1.523, 2.653, 22.953], [1.522, 4.126, 24.342], [8.785, 10.098, 20.792], [3.272, 2.981, 24.767], [1.201, 8.867, 19.032], [4.961, 5.15, 20.618], [6.769, 1.543, 23.242], [3.228, 9.231, 20.75], [1.437, 3.607, 19.248], [8.523, 4.126, 24.342], [5.007, 10.41, 20.638], [8.481, 8.919, 19.103], [6.611, 2.586, 19.465], [10.271, 1.54, 23.241], [5.021, 5.377, 22.756], [3.28, 3.98, 20.919], [6.688, 1.83, 14.856], [1.164, 3.458, 15.427], [2.978, 0.042, 15.933], [7.495, 1.489, 17.655], [4.933, 3.719, 19.133], [3.239, 2.576, 16.894], [6.852, 6.202, 16.938], [0.747, 1.237, 16.566], [7.415, 2.619, 16.327], [4.267, 8.917, 15.789], [10.359, 3.522, 17.88], [8.916, 6.78, 13.88], [8.081, 10.064, 14.894], [3.56, 7.955, 14.639], [6.282, 7.053, 13.496], [10.132, 5.026, 14.859], [1.232, 5.594, 13.716], [5.104, 6.523, 19.055], [7.349, 5.748, 13.424], [10.224, 5.85, 20.768], [0.16, 8.81, 16.492], [2.155, 2.006, 15.66], [9.989, 7.382, 18.123], [4.986, 1.276, 19.157], [0.063, 9.056, 13.444], [5.145, 9.035, 19.137]]}, "structure_after_r2SCAN": {"cell_angstrom": [10.5, 10.5, 30.0], "elements": "O O O O O Si Si O Si Si Si Si O O O O O O Si O O O Si O Si Si O Si Si O O O O O O Si O O O O Si O O O O Si Si Si O O O Si Si Si O O O O O O O Si O O O Si O O Si Si O O Hf O O O Hf Hf O O O O Hf O O Hf O O Hf O Hf O O O Hf O O O O O Hf Hf O O O O O O O Hf O O O O O O O Hf Hf Hf Hf O O O O O Hf O O Hf Hf O O Hf Hf O O Hf Hf O Hf Hf O O O O O O O O Lu O Mo Mo Lu O O O O Lu O O Mo O O Mo Lu O O O", "tags": "00011101110100101100001110110011101000110001010010101100001001111000111112211211212111211122221112222112222221121112112221112222221211211211122111111111111111111111111111", "positions_angstrom": [[0.65, 7.372, 8.683], [7.923, 1.244, 8.912], [8.606, 9.774, 5.899], [3.248, 3.776, 12.69], [3.223, 9.919, 10.133], [8.21, 6.423, 9.893], [7.054, 9.508, 6.342], [7.117, 5.971, 11.02], [8.141, 2.803, 9.261], [6.188, 4.573, 10.992], [3.577, 5.791, 7.274], [3.666, 8.732, 11.13], [9.646, 9.429, 8.206], [1.666, 3.479, 5.347], [8.779, 7.889, 10.106], [0.365, 2.667, 7.445], [9.005, 4.308, 12.542], [4.054, 7.445, 10.224], [6.63, 6.561, 7.077], [2.725, 1.775, 6.968], [2.504, 6.864, 6.675], [7.392, 6.573, 8.522], [3.462, 2.211, 12.378], [2.912, 1.984, 10.852], [6.922, -0.062, 14.151], [6.426, 0.661, 8.649], [5.786, 0.512, 10.098], [9.815, 4.138, 11.144], [10.016, 9.482, 6.638], [9.395, 3.806, 5.574], [9.422, 2.852, 10.232], [9.432, 5.378, 10.116], [4.957, 9.324, 11.9], [0.58, 0.2, 6.455], [5.56, 9.755, 14.654], [1.262, 1.297, 7.458], [8.175, 3.65, 7.887], [7.003, 2.709, 5.648], [6.882, 3.431, 10.103], [4.761, 4.895, 10.376], [0.353, 3.848, 6.298], [1.536, 0.612, 8.887], [5.041, 6.431, 7.366], [4.952, 1.569, 12.322], [3.737, 4.37, 6.528], [1.023, 9.291, 12.1], [5.783, 1.675, 5.957], [3.136, 2.977, 5.963], [7.044, 0.093, 12.545], [4.432, 2.27, 5.23], [1.263, 0.364, 11.698], [7.929, 3.869, 6.301], [3.52, 5.914, 10.145], [2.174, 0.628, 10.365], [6.676, 9.743, 7.914], [6.801, 7.912, 6.172], [5.627, 1.62, 7.592], [6.175, 0.134, 5.515], [2.468, 8.54, 12.2], [0.434, 5.36, 6.915], [0.163, 8.031, 6.222], [10.133, 8.428, 9.392], [0.435, 8.873, 10.664], [6.262, 4.32, 12.58], [9.264, 2.688, 15.731], [0.928, 6.899, 7.128], [2.892, 5.455, 8.705], [7.207, 5.324, 6.19], [5.673, 0.26, 11.678], [1.964, 4.76, 12.402], [0.852, 3.917, 11.54], [2.458, 5.846, 11.324], [9.467, 8.268, 14.85], [1.708, -0.31, 22.479], [10.453, 7.795, 24.489], [6.963, 6.111, 20.856], [6.94, 7.55, 19.375], [3.456, 1.106, 22.963], [8.649, 7.014, 16.241], [10.389, 4.95, 16.911], [6.957, -0.264, 24.434], [7.03, 0.874, 20.71], [10.454, 6.355, 22.966], [3.521, 6.122, 20.788], [3.448, 0.862, 20.843], [8.533, 4.735, 20.275], [5.204, 7.469, 22.676], [3.327, 8.15, 17.089], [1.598, 9.839, 20.394], [6.772, 3.519, 16.951], [5.205, 8.942, 24.064], [8.716, 4.941, 22.48], [3.455, -0.263, 24.435], [8.702, 7.467, 22.678], [3.424, 2.078, 19.185], [5.727, 7.49, 16.214], [2.813, 1.469, 13.697], [6.951, 7.795, 24.492], [5.205, 2.22, 22.672], [6.956, 4.985, 24.435], [5.205, 3.692, 24.063], [1.855, 4.816, 20.247], [8.813, 3.131, 18.988], [10.458, 4.986, 24.439], [3.455, 4.987, 24.437], [3.456, 7.797, 24.49], [8.716, -0.311, 22.48], [1.707, 4.939, 22.48], [10.457, -0.265, 24.437], [1.783, 9.571, 17.132], [10.414, 0.67, 20.657], [8.706, 2.218, 22.677], [6.984, 8.854, 20.839], [2.058, 5.976, 18.68], [8.165, 5.883, 18.619], [1.704, 7.468, 22.679], [10.502, 8.616, 20.921], [3.507, 7.382, 19.043], [3.454, 6.357, 22.964], [6.953, 6.356, 22.966], [1.706, 8.942, 24.065], [7.63, 4.776, 14.92], [6.866, 3.587, 20.646], [2.147, 0.412, 18.661], [5.21, -0.307, 22.479], [10.457, 2.545, 24.487], [8.706, 8.941, 24.065], [6.954, 2.546, 24.488], [1.708, 2.218, 22.675], [1.708, 3.691, 24.064], [8.972, 9.696, 20.515], [3.458, 2.546, 24.489], [1.428, 8.447, 18.796], [5.149, 4.735, 20.337], [6.954, 1.108, 22.964], [3.422, 8.812, 20.494], [1.604, 3.19, 19.015], [8.709, 3.691, 24.064], [5.191, 9.997, 20.365], [8.676, 8.492, 18.845], [6.794, 2.172, 19.211], [10.457, 1.104, 22.963], [5.206, 4.942, 22.478], [3.465, 3.571, 20.647], [6.782, 1.517, 14.712], [1.323, 3.122, 15.258], [3.119, -0.329, 15.69], [7.728, 1.064, 17.464], [5.115, 3.31, 18.868], [3.387, 2.211, 16.753], [7.006, 5.816, 16.754], [0.9, 0.871, 16.372], [7.62, 2.217, 16.152], [4.43, 8.532, 15.548], [10.54, 3.011, 17.66], [9.15, 6.566, 13.684], [8.207, 9.791, 14.833], [3.746, 7.581, 14.369], [6.555, 6.958, 13.512], [10.204, 4.695, 14.784], [1.324, 5.376, 13.709], [5.312, 6.104, 18.753], [7.536, 5.597, 13.32], [10.406, 5.459, 20.492], [0.332, 8.417, 16.315], [2.311, 1.674, 15.496], [10.212, 6.94, 17.956], [5.174, 0.862, 18.881], [0.142, 9.025, 13.388], [5.33, 8.622, 18.877]]}, "run_times": ["melt and quench of 2 cells with the learned potential PET-MAD, 64 runs (170 atoms): 2,502 to 6,261 s each on 4 vCPUs (AMD EPYC, Intel Xeon).", "r²SCAN relaxation, 128 runs (170 atoms): 121 to 1,230 s each on 16 vCPUs (AMD EPYC, Intel Xeon).", "HSE06 single point, 4 runs (170 atoms): 420 to 879 s each on 16 vCPUs (AMD EPYC)."]}